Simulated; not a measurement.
{"formula": "TlHgAlF6", "space_group": "Imma", "property": "relaxed structure and formation energy", "method": {"name": "r²SCAN", "program": "our DFT code", "known_error": "On oxides and halides in our tests, it missed measured formation enthalpies by 0.07 eV per atom and volumes by 1% on average. Its competing phases and elements may have used any of our builds. Put on one zero, their energies agreed within 0.13 meV per atom in nine of ten, but about one magnetic run in fifty ended in another state."}, "notes": ["A learned potential took the relaxation's first steps, and DFT finished it. No distortion of lower symmetry was looked for, except any that an order of spins or orbitals brings, so the crystal may be unstable against one.", "The values with spin–orbit coupling rest on a further run, with no atom moved. All the others leave it out. In our tests on six compounds, our DFT code and VASP differed by 0.01 eV per atom on average in the coupling's effect on the formation energy.", "The hull is built from a list of measured and predicted phases of these elements, in the same method. Most of those were relaxed by a learned potential and then loosely by DFT, which in a few left the potential's cell as it was.", "Without spin–orbit coupling, which lowers free atoms of Tl, Pb, Bi and Po, the cohesive energy is too high.", "A label such as F1 counts that element's sites, in the structure's order.", "Our list of phases has no other structure of this formula, so none was compared.", "Without spin–orbit coupling, the gap in r²SCAN of a halide of Tl or Pb is typically about 10% too narrow."], "values": {"formation_energy_eV_per_atom": -2.709, "energy_above_hull_meV_per_atom": 4, "cohesive_energy_eV_per_atom": 3.98, "band_gap_eV": 3.36, "gap_is_direct": false, "least_direct_gap_eV": 3.46, "density_g_per_cm3": 6.74, "volume_Å3_per_atom": 14.94, "magnetic_order": "none", "formation_energy_with_spin_orbit_eV_per_atom": -2.679, "band_gap_with_spin_orbit_eV": 3.32, "least_direct_gap_with_spin_orbit_eV": 3.36, "dimensions_of_bonding": 3, "is_polar": false, "nearest_neighbours_Å": {"Al–F": 1.79, "Hg–F": 2.19, "Tl–F": 2.94}, "neighbours": {"Tl": "9 F (1 at 2.94, 4 at 2.97 and 4 at 2.98 Å)", "Hg": "6 F (2 at 2.19 and 4 at 2.42 Å) [2 more F at 2.85 Å]", "Al": "6 F (4 at 1.79 and 2 at 1.83 Å) [AlF₆ octahedron]", "F1": "2 Al at 1.83 Å (158° apart)", "F2": "2 Hg at 2.19 Å (118° apart) and 1 Tl at 2.94 Å", "F3": "1 Al at 1.79 Å, 1 Hg at 2.42 Å (Al–F–Hg 117°) and 2 Tl at 2.97 and 2.98 Å"}, "shortest_distances_of_other_pairs_Å": {"Al–Al": 3.58, "Hg–Al": 3.6, "Hg–Hg": 3.76, "Tl–Al": 3.86}, "lowest_mixture_of_other_formulas": [{"formula": "TlAlF4", "space_group": "C2/c", "share_of_atoms": 0.667, "formation_energy_eV_per_atom": -3.263, "structure_is_from": "the Materials Project"}, {"formula": "HgF2", "space_group": "Fm-3m", "share_of_atoms": 0.333, "formation_energy_eV_per_atom": -1.614, "structure_is_from": "the Materials Project"}], "energy_above_that_mixture_meV_per_atom": 4}, "structure": {"cell": {"a": 7.166, "b": 7.511, "c": 9.994}, "sites": [["Tl", "4e", 0, 0.25, 0.5924], ["Hg", "4a", 0, 0, 0], ["Al", "4c", 0.25, 0.25, 0.25], ["F", "4e", 0, 0.25, 0.2149], ["F", "4e", 0, 0.25, 0.8866], ["F", "16j", 0.2225, 0.0818, 0.376]], "relaxed_in": "r²SCAN", "before_relaxation": {"source": "a calculated one from the Alexandria database", "space_group": "Imma", "cell": {"a": 7.307, "b": 7.632, "c": 10.233}, "sites": [["Tl", "4e", 0, 0.25, 0.5961], ["Hg", "4a", 0, 0, 0], ["Al", "4c", 0.25, 0.25, 0.25], ["F", "4e", 0, 0.25, 0.2226], ["F", "4e", 0, 0.25, 0.8846], ["F", "16j", 0.2279, 0.0821, 0.3753]]}}, "notes_on_the_results": {"notes": ["Through its 9 F, Tl shares faces with 2 Tl, edges with 4 Hg and 2 Al, and corners with 2 Hg and 4 Al. Through its 6 F, Hg shares edges with 4 Tl, and corners with 2 Tl, 2 Hg (Hg–F–Hg 118°) and 4 Al. Through its 6 F, Al shares edges with 2 Tl, and corners with 4 Tl, 4 Hg and 2 Al (Al–F–Al 158°).", "The formation energy is relative to hcp Tl, solid Hg, fcc Al and F₂ molecules.", "No moments survive from a start with parallel spins.", "The band gap is indirect, from a point near k = (0, 0.46, 0) to the zone-boundary point k = (0.5, 0, 0.5). The least direct gap lies at the zone-boundary point k = (0.5, 0, 0.5). Here k is in the reciprocal axes of the conventional cell."]}, "run_times": {"relaxation_and_ground_state": ["The learned potential PET-MAD, first guess at the structure, which DFT may not use (18 atoms): 14 s on 4 vCPUs (AMD EPYC).", "Our DFT code, r²SCAN single point, 2 runs (18 atoms): 6 s (3×3×3 k-mesh) and 10 s (45 k-points, spin-polarised) on 4 vCPUs (AMD EPYC).", "Our DFT code, r²SCAN relaxation, 2 runs (18 atoms): 5 s (144 k-points, 2 steps) and 12 s (45 k-points, 8 steps) on 16 vCPUs.", "Our DFT code, r²SCAN single point with band energies (18 atoms, 45 k-points, bands at 55 k-points): 10 s on 16 vCPUs (Intel Xeon).", "Our DFT code, r²SCAN single point with band energies (18 atoms, 45 k-points, bands at 23 k-points): 21 s on 4 vCPUs (Intel Xeon).", "Our DFT code, r²SCAN+SOC single point with band energies (18 atoms, 3×3×3 k-mesh, bands at 12 k-points): 15 s on 16 vCPUs (Intel Xeon).", "Together these used 15 vCPU-minutes."]}}